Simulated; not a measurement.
{"formula": "Sr4CrTa3O12", "space_group": "Im-3m", "property": "plasma frequency and Fermi velocity", "method": {"name": "r²SCAN+U (U = 1 eV on Cr)", "program": "The DFT code and BoltzTraP2 26.3.1", "known_error": "In our tests on 28 metals, its plasma frequencies missed the measured ones by 13% in the median and were mostly too high, most of all in the magnets Fe and FeSn, at 1.7 and 2.6 times the measured."}, "notes": ["BoltzTraP2 interpolated the bands from 95 irreducible k-points. The sums over the Fermi surface are at 300 K, without spin–orbit coupling. The plasma frequency is Drude's, unscreened. All electrons are taken to have one mean free path λ, which isn't calculated. Correlations that make electrons heavier are left out.", "These figures depend on the U, and this method can leave a real Mott insulator metallic.", "These are the figures of the magnetic order that is given, and can change much with that order.", "The remaining notes are on the crystal's structure and ground state.", "r²SCAN+U can choose the wrong magnetic order, or give one to a crystal that really has none."], "caution": "The crystal's structure or ground state is in some doubt; see the notes after the results.", "values": {"plasma_frequency_eV": 2.72, "rms_fermi_velocity_1e5_m_per_s": 4.49, "resistivity_times_mean_free_path_1e-16_ohm_m2": 31.7, "spin_polarisation_of_current_percent": -100}, "structure": {"cell": {"a": 7.989}, "sites": [["Sr", "8c", 0.25, 0.25, 0.25], ["Cr", "2a", 0, 0, 0], ["Ta", "6b", 0, 0.5, 0.5], ["O", "12d", 0.25, 0, 0.5], ["O", "12e", 0.2504, 0, 0]], "relaxed_in": "r²SCAN+U (U = 1 eV on Cr)", "starting_structure": "a calculated one from the Alexandria database"}, "ground_state": {"method": "r²SCAN+U", "program": "dft", "energy_above_hull_meV_per_atom": 79, "magnetic_order": "ferromagnetic"}, "notes_on_the_results": {"notes": ["The mean plasma frequency is 0.11 eV for the majority spin and 2.72 eV for the minority spin, which add in squares. In these sums the two spins have 0.00 and 0.17 states per eV and atom. With one relaxation time, the current's spin polarisation is 100%, in favour of the minority spin.", "The remaining notes are on the crystal's structure and ground state.", "The lowest calculated mixture of competing phases rests on the fitted energy of Cr, with which that metal's compounds are usually off by 0.1 eV for each of its atoms, and seldom by over 0.3. Alloys and other metal-rich compounds of Cr are left out in r²SCAN+U, and one of them might lower the mixture.", "The ground state's Fermi level lies about 1.1 eV above a gap of about 1.9 eV, with 2 electrons between them for every 20 atoms.", "The crystal comes out as a metal with its U, which suits insulators: a U favours moments, and an order of charges or orbitals that would open a gap can be missed."]}, "run_times": {"this_property": ["r²SCAN+U single point with band energies, 5 runs (20 atoms, 7×7×7 k-mesh, spin-polarised): from 12 s (bands at 20 k-points) to 76 s (bands at 320 k-points) on 16 vCPUs, summing to 3.4 min.", "BoltzTraP2, band interpolation and Boltzmann transport, 3 runs (20 atoms, 6 bands): from 3 s (95 irreducible k-points) to 5 s (47 irreducible k-points) on 4 vCPUs (Intel Xeon), summing to 13 s.", "Together these used 55 vCPU-minutes."]}}